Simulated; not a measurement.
{"formula": "Ca3Rh3Si2", "space_group": "Pnma", "property": "orbital make-up of the electronic states", "method": {"name": "r²SCAN, with Löwdin's projections of the states", "program": "our DFT code", "known_error": "In our tests on 61 crystals, our DFT code and VASP agreed within 0.05 eV on a centre and 1 point on a share nine times in ten, but another choice of orbitals often changes a share by 10 to 60% of itself, and typically moves a centre by 0.1 eV, or by 0.3 for an early metal's d and 0.7 for a metal's p."}, "notes": ["Our DFT code projects the states on free atoms' orbitals, made orthogonal by Löwdin's method, and our own script averages over energy, so counts and shares are approximate.", "A shell's centre is the mean energy of the middle 80% of its filled states, over all its element's atoms, and its marks are the means around their 10% and 90% points. Its count includes its share of the bonds, so a formally empty shell has one too.", "Energies are from the Fermi level, and states are counted down to −12 eV, or −17 for Si 3p. A shell may have gaps between its marks, so its centre is a mean and needn't be a level. Weight in a distant band can pull a mark far out, and the centre too.", "Densities of states are of both spins, and are converged to about 5%, except beside narrow peaks and in dips. Those at the Fermi level are averaged over about 0.1 eV, so beside a steep edge they take in its tail.", "The rest of the states lies in shells that aren't named, such as most elements' outer s, or in no orbital, as between the atoms. Most metals' empty p shells aren't projected on, so their neighbours' counts and shares take in part of that weight.", "The empty d shell of Ca is projected on for the shares, and not for the counts.", "The d shell of Ca is wide enough to take in part of the neighbours' states, so its weight at the Fermi level can be too high."], "structure": {"cell": {"a": 7.791, "b": 14.155, "c": 5.74}, "sites": [["Ca", "4c", 0.1733, 0.25, 0.0952], ["Ca", "8d", 0.0285, 0.1087, 0.6317], ["Rh", "4c", 0.3299, 0.25, 0.5502], ["Rh", "8d", 0.1586, 0.039, 0.1123], ["Si", "8d", 0.1262, 0.5972, 0.8722]], "relaxed_in": "r²SCAN", "starting_structure": "a calculated one from the Alexandria database"}, "values": {"filled_shells": {"Rh 4d": {"electrons_per_atom": 8.7, "centre_eV": -2.41, "lower_mark_eV": -4.2, "upper_mark_eV": -1.2}, "Si 3p": {"electrons_per_atom": 3.1, "centre_eV": -3.3, "lower_mark_eV": -4.7, "upper_mark_eV": -0.6}}, "states_at_the_fermi_level_per_eV_per_atom": 0.46, "mean_states_per_eV_per_atom_in_ranges_from_the_fermi_level": {"−1.5 to 0 eV": 0.55, "−0.3 to 0 eV": 0.4, "0 to 0.3 eV": 0.42, "0 to 1.5 eV": 0.46}, "shares_at_the_fermi_level_percent": {"Rh 4d": 36, "Si 3p": 27, "Ca 3d": 20, "the rest": 17}, "states_at_the_fermi_level_per_eV_per_atom_of_its_element": {"Ca 3d": 0.24, "Rh 4d": 0.44, "Si 3p": 0.49}}, "ground_state": {"method": "r²SCAN", "program": "our DFT code", "energy_above_hull_meV_per_atom": 17, "magnetic_order": "none"}, "notes_on_the_results": {"notes": ["Within 1.5 eV of the Fermi level the density of states, per eV and atom and averaged over about 0.1 eV, is highest (0.88) at −1.40 eV. Within 1.5 eV of the Fermi level it is lowest (0.37) at −0.15 eV."]}, "run_times": {"this_property": ["Our DFT code, r²SCAN single point with density of states, 2 runs (32 atoms, 90 k-points, 540-point k-mesh for the density of states): 3.0 to 3.7 min each on 16 vCPUs (Intel Xeon).", "Of these, the runs added for the analysis of the shells (methods run: r²SCAN) used 49 vCPU-minutes.", "Of these, the runs added for the analysis of the Fermi level (methods run: r²SCAN) used 60 vCPU-minutes.", "A calculation may also rest on runs that weren't added for it."]}}